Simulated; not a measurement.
{"formula": "Tl2InSnBr5", "space_group": "Cmc2_1", "property": "orbital make-up of the electronic states", "method": {"name": "r²SCAN+rVV10, with Löwdin's projections of the states", "program": "our DFT code", "known_error": "In our tests on 61 crystals, our DFT code and VASP agreed within 0.05 eV on a centre and 1 point on a share nine times in ten, but another choice of orbitals often changes a share by 10 to 60% of itself, and typically moves a centre by 0.1 eV, or by 0.3 for an early metal's d and 0.7 for a metal's p."}, "notes": ["Our DFT code projects the states on free atoms' orbitals, made orthogonal by Löwdin's method, and our own script averages over energy, so counts and shares are approximate.", "A shell's centre is the mean energy of the middle 80% of its filled states, over all its element's atoms, and its marks are the means around their 10% and 90% points. Its count includes its share of the bonds, so a formally empty shell has one too.", "Energies are from the valence-band top, and states are counted down to −17 eV. A shell may have gaps between its marks, so its centre is a mean and needn't be a level. Weight in a distant band can pull a mark far out, and the centre too.", "The shares of the highest filled and the lowest empty state are means over any states that are degenerate with them. Those within 0.3 eV can differ, since a flatter band nearby can outweigh that state.", "The rest of the states lies in shells that aren't named, such as most elements' outer s, or in no orbital, as between the atoms.", "These states are calculated without spin–orbit coupling, which would split Br 4p, In 5p, Sn 5p and Tl 6p.", "The remaining notes are on the crystal's structure and ground state.", "Without spin–orbit coupling, the gap in r²SCAN+rVV10 of a halide of Tl or Pb is typically about 10% too narrow.", "With spin–orbit coupling a gap in r²SCAN+rVV10 is usually too narrow, so it needn't be nearer the real one than the gap without."], "caution": "The crystal's structure or ground state is in some doubt; see the notes after the results.", "values": {"filled_shells": {"Tl 6s": {"electrons_per_atom": 1.9, "centre_eV": -4.31, "lower_mark_eV": -5.5, "upper_mark_eV": -1.2}, "Tl 6p": {"electrons_per_atom": 0.8, "centre_eV": null, "lower_mark_eV": null, "upper_mark_eV": -1.6}, "In 5s": {"electrons_per_atom": 1.9, "centre_eV": -2.58, "lower_mark_eV": -4.7, "upper_mark_eV": -0.2}, "In 5p": {"electrons_per_atom": 0.9, "centre_eV": null, "lower_mark_eV": null, "upper_mark_eV": -1.8}, "Sn 5s": {"electrons_per_atom": 2.0, "centre_eV": -5.32, "lower_mark_eV": -7.2, "upper_mark_eV": -0.6}, "Sn 5p": {"electrons_per_atom": 1.4, "centre_eV": null, "lower_mark_eV": null, "upper_mark_eV": -2.5}, "Br 4p": {"electrons_per_atom": 5.3, "centre_eV": -2.5, "lower_mark_eV": -4.3, "upper_mark_eV": -1.0}}, "shares_within_0.3_eV_of_the_valence_band_top_percent": {"Br 4p": 54, "In 5s": 34, "Sn 5s": 6, "Tl 6p": 2, "Tl 6s": 1, "In 5p": 1, "Sn 5p": 1, "the rest": 2}, "shares_within_0.3_eV_of_the_conduction_band_bottom_percent": {"In 5p": 38, "Tl 6p": 26, "Sn 5p": 16, "Br 4p": 9, "In 5s": 1, "the rest": 10}, "shares_of_the_highest_filled_state_percent": {"Br 4p": 54, "In 5s": 37, "Sn 5s": 5, "Tl 6s": 1, "Tl 6p": 1, "Sn 5p": 1, "the rest": 1}, "shares_of_the_lowest_empty_state_percent": {"Sn 5p": 37, "Tl 6p": 25, "In 5p": 20, "Br 4p": 3, "Tl 6s": 1, "the rest": 14}}, "structure": {"cell": {"a": 4.231, "b": 19.301, "c": 15.565}, "sites": [["Tl", "4a", 0, 0.0735, 0], ["Tl", "4a", 0, 0.1341, 0.3465], ["In", "4a", 0, 0.4478, 0.1984], ["Sn", "4a", 0, 0.2417, 0.5964], ["Br", "4a", 0, 0.095, 0.5576], ["Br", "4a", 0, 0.247, -0.0434], ["Br", "4a", 0, 0.2826, 0.2263], ["Br", "4a", 0, 0.3903, 0.6627], ["Br", "4a", 0, 0.4931, 0.885]], "relaxed_in": "r²SCAN+rVV10", "starting_structure": "a calculated one from the Alexandria database"}, "ground_state": {"method": "r²SCAN+rVV10", "program": "our DFT code", "energy_above_hull_meV_per_atom": 90, "magnetic_order": "none"}, "notes_on_the_results": {"notes": ["Part of Tl 6p lies far down, among the s bands, which pull its lower mark down to −14.7 eV, and can pull its centre too, which comes out at −4.65 eV, so neither is given as a value.", "Part of In 5p lies far down, among the s bands, which pull its lower mark down to −14.8 eV, and can pull its centre too, which comes out at −4.49 eV, so neither is given as a value.", "Part of Sn 5p lies far down, among the s bands, which pull its lower mark down to −13.9 eV, and can pull its centre too, which comes out at −4.43 eV, so neither is given as a value.", "The remaining notes are on the crystal's structure and ground state.", "The crystal's relaxation moved far from the starting structure."]}, "run_times": {"this_property": ["Our DFT code, r²SCAN+rVV10 single point with density of states (18 atoms, 108 k-points, 784-point k-mesh for the density of states): 2.9 min on 16 vCPUs (Intel Xeon)."]}}